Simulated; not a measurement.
{"formula": "Ca2Mg(CO3)3", "space_group": "P31c", "property": "elastic stiffness", "method": {"name": "r²SCAN, from the stresses under strains of about 1% with the atoms relaxed, at 0 K", "program": "dft", "known_error": "In our tests of r²SCAN on semiconductors and insulators without moments, the bulk modulus was typically 6% from the measured one (167 crystals), and the shear modulus 4%, mostly too high (57)."}, "notes": ["The constants are the independent ones, in Voigt's notation, with x along a and y in the plane of a and b.", "The first three moduli are a polycrystal's, as Hill's means of Reuss's and Voigt's bounds, and they give the sound speeds and the Debye temperature. The hydrostatic bulk modulus is a single crystal's, in the limit of zero pressure. The minimum conductivity is Cahill's estimate of what vibrations alone would carry in the same solid fully disordered, at high temperature, and isn't the crystal's.", "An elastically stable crystal can still have unstable vibrations.", "The remaining notes are on the crystal's structure and ground state.", "The gap in r²SCAN is typically 20 to 30% too narrow, by our tests."], "values": {"bulk_modulus_GPa": 92.5, "shear_modulus_GPa": 31.2, "young_modulus_GPa": 84.1, "poisson_ratio": 0.35, "elastically_stable": true, "elastic_constants_GPa": {"C11": 175, "C12": 80.3, "C13": 57.6, "C33": 117, "C44": 18.3, "C15": 5.2}, "density_g_per_cm3": 2.8, "hydrostatic_bulk_modulus_GPa": 89.8, "bulk_modulus_bounds_GPa": [89.8, 95.3], "shear_modulus_bounds_GPa": [27.5, 34.9], "universal_anisotropy_index": 1.4, "bulk_over_shear_modulus": 2.97, "young_moduli_along_x_y_z_GPa": [125, 125, 90.8], "linear_compressibilities_along_x_y_z_per_TPa": [2.55, 2.55, 6.04], "longitudinal_sound_speed_km_per_s": 6.92, "transverse_sound_speed_km_per_s": 3.34, "mean_sound_speed_km_per_s": 3.75, "debye_temperature_K": 498, "minimum_lattice_thermal_conductivity_W_per_m_K": 1.5}, "structure": {"cell": {"a": 4.843, "c": 16.598}, "sites": [["Ca", "2a", 0, 0, 0], ["Ca", "2b", "1/3", "2/3", 0.1816], ["Mg", "2b", "1/3", "2/3", 0.8394], ["C", "2a", 0, 0, 0.2667], ["C", "2b", "1/3", "2/3", 0.4115], ["C", "2b", "1/3", "2/3", 0.5936], ["O", "6c", 0.0389, 0.2827, 0.7657], ["O", "6c", 0.0516, 0.6305, 0.4129], ["O", "6c", 0.0725, 0.6752, 0.5933]], "relaxed_in": "r²SCAN", "starting_structure": "a calculated one from the Materials Project"}, "ground_state": {"method": "r²SCAN", "program": "dft", "energy_above_hull_meV_per_atom": 12, "magnetic_order": "none"}, "run_times": {"this_property": ["r²SCAN relaxation in a fixed cell for the elastic constants, 5 runs (30 atoms, 75 k-points): from 17 s (3 steps) to 50 s (5 steps) on 16 vCPUs (AMD EPYC), summing to 3.2 min."]}}